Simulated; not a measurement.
{"formula": "Rb2Sn2O3", "space_group": "R-3m", "property": "relaxed structure and formation energy", "method": {"name": "r²SCAN", "program": "dft", "known_error": "On oxides and halides in our tests, it missed measured formation enthalpies by 0.07 eV per atom and volumes by 1% on average. Its competing phases and elements may have used any of our builds. Put on one zero, their energies agreed within 0.13 meV per atom in nine of ten, but about one magnetic run in fifty ended in another state."}, "notes": ["A learned potential took the relaxation's first steps, and DFT finished it. No distortion of lower symmetry was looked for, except any that an order of spins or orbitals brings, so the crystal may be unstable against one.", "The values with spin–orbit coupling rest on a further run, with no atom moved. All the others leave it out.", "The hull is built from a list of measured and predicted phases of these elements, in the same method. Most of those were relaxed by a learned potential and then loosely by DFT, which in a few left the potential's cell as it was.", "A label such as Rb1 counts that element's sites, in the structure's order.", "The formation energy is relative to bcc Rb, grey Sn and O₂ molecules.", "The gap in r²SCAN is typically 20 to 30% too narrow, by our tests."], "structure": {"cell": {"a": 6.111, "c": 15.128}, "sites": [["Rb", "3a", 0, 0, 0], ["Rb", "3b", 0, 0, 0.5], ["Sn", "6c", 0, 0, 0.2357], ["O", "9d", 0.5, 0, 0.5]], "relaxed_in": "r²SCAN", "before_relaxation": {"source": "a measured one from the Crystallography Open Database", "space_group": "R-3m", "cell": {"a": 6.086, "c": 15.101}, "sites": [["Rb", "3a", 0, 0, 0], ["Rb", "3b", 0, 0, 0.5], ["Sn", "6c", 0, 0, 0.2351], ["O", "9d", 0.5, 0, 0.5]]}}, "values": {"formation_energy_eV_per_atom": -1.57, "energy_above_hull_meV_per_atom": 0, "cohesive_energy_eV_per_atom": 3.93, "band_gap_eV": 1.37, "gap_is_direct": true, "least_direct_gap_eV": 1.37, "density_g_per_cm3": 4.65, "volume_Å3_per_atom": 23.3, "magnetic_order": "none", "formation_energy_with_spin_orbit_eV_per_atom": -1.565, "band_gap_with_spin_orbit_eV": 1.27, "least_direct_gap_with_spin_orbit_eV": 1.27, "dimensions_of_bonding": 3, "is_polar": false, "nearest_neighbours_Å": {"Sn–O": 2.05, "Rb–O": 3.06}, "neighbours": {"Rb1": "6 O at 3.08 Å", "Rb2": "6 O at 3.06 Å", "Sn": "3 O at 2.05 Å [SnO₃ trigonal pyramid]", "O": "2 Sn at 2.05 Å (180° apart) and 4 Rb (2 at 3.06 and 2 at 3.08 Å)"}, "shortest_distances_of_other_pairs_Å": {"Rb–Sn": 3.57}, "lowest_mixture_of_other_formulas": [{"formula": "Rb2SnO3", "space_group": "Cmc2_1", "share_of_atoms": 0.732, "formation_energy_eV_per_atom": -1.756, "structure_is_from": "the Materials Project"}, {"formula": "Rb4Sn23", "space_group": "Pm-3n", "share_of_atoms": 0.161, "formation_energy_eV_per_atom": -0.152, "structure_is_by_analogy": true}, {"formula": "Rb2Sn3O7", "space_group": "Pnma", "share_of_atoms": 0.107, "formation_energy_eV_per_atom": -1.851, "structure_is_from": "the Materials Project"}], "energy_above_that_mixture_meV_per_atom": -62}, "measured": ["Measured at an unlisted temperature: a = 6.086 Å and c = 15.101 Å (Braun and Hoppe, Zeitschrift für anorganische und allgemeine Chemie 485, 15, 1982; COD 1534316). The relaxed volume is 1.0% larger. In the measured cell, the relaxed fractional coordinates put every atom within 0.01 Å of its measured place.", "Measured: volume 23.07 Å³/atom (diffraction)."], "notes_on_the_results": {"notes": ["Through its 3 O, Sn shares corners with 3 Sn (Sn–O–Sn 180°). That count leaves out Rb.", "Another structure of this formula, one built by analogy with a form of Rb₂Pb₂O₃, in space group I2_13, is level with the crystal, and has nearly the same volume.", "The relaxed crystal is itself among the listed phases, one from the Materials Project, and the Materials Project or the COD lists a sample in its space group.", "No moments survive from a start with parallel spins.", "The band gap is direct, at Γ."]}, "run_times": {"relaxation_and_ground_state": ["r²SCAN single point, 3 runs (7 atoms): from 5 s (4×4×4 k-mesh, spin-polarised) to 8 s (6×6×6 k-mesh) on 4 vCPUs (AMD EPYC), summing to 18 s.", "r²SCAN relaxation (7 atoms, 4×4×4 k-mesh, 5 steps): 9 s on 4 vCPUs (AMD EPYC).", "r²SCAN single point with band energies, 2 runs (7 atoms, 4×4×4 k-mesh): 6 s (bands at 3 k-points) and 9 s (bands at 60 k-points) on 4 vCPUs (AMD EPYC).", "r²SCAN+SOC single point with band energies (7 atoms, 50 k-points, bands at 7 k-points): 10 s on 4 vCPUs (AMD EPYC).", "Together these used 3.5 vCPU-minutes."]}}